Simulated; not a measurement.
{"formula": "Rb3AgO3", "space_group": "P-1", "property": "relaxed structure and formation energy", "method": {"name": "r²SCAN", "program": "dft", "known_error": "On oxides and halides in our tests, it missed measured formation enthalpies by 0.07 eV per atom and volumes by 1% on average. Its competing phases and elements may have used any of our builds. Put on one zero, their energies agreed within 0.13 meV per atom in nine of ten, but about one magnetic run in fifty ended in another state."}, "notes": ["A learned potential took the relaxation's first steps, and DFT finished it. No distortion of lower symmetry was looked for, except any that an order of spins or orbitals brings, so the crystal may be unstable against one.", "The hull is built from a list of measured and predicted phases of these elements, in the same method. Most of those were relaxed by a learned potential and then loosely by DFT, which in a few left the potential's cell as it was.", "In our tests the cohesive energies of 22 transition metals missed by 0.4 eV per atom on average, and a compound carries its elements' errors in proportion.", "A label such as Rb1 counts that element's sites, in the structure's order.", "The formation energy is relative to bcc Rb, fcc Ag and O₂ molecules.", "Our list of phases has no other structure of this formula, so none was compared.", "In our tests on oxides and fluorides of Cu or Ag that is beyond divalent, the gap in r²SCAN was typically 45 to 65% narrower than HSE06's, which may itself be too wide."], "structure": {"cell": {"a": 6.491, "b": 7.008, "c": 7.08, "alpha": 79.78, "beta": 89.48, "gamma": 66.44}, "sites": [["Rb", "2i", 0.1944, 0.4719, 0.161], ["Rb", "2i", 0.1958, 0.0904, 0.5645], ["Rb", "2i", 0.2657, 0.9471, 0.0838], ["Ag", "2i", 0.3337, 0.5152, 0.6632], ["O", "2i", 0.1158, 0.7481, 0.7846], ["O", "2i", 0.2717, 0.2928, 0.8408], ["O", "2i", 0.4369, 0.7107, 0.4691]], "relaxed_in": "r²SCAN", "before_relaxation": {"source": "a guess, made by putting other elements into another crystal's structure, and relaxing or resizing it with learned potentials", "space_group": "P-1", "cell": {"a": 6.538, "b": 6.989, "c": 6.996, "alpha": 81.3, "beta": 89.94, "gamma": 66.74}, "sites": [["Rb", "2i", 0.1888, 0.4794, 0.1658], ["Rb", "2i", 0.1963, 0.0884, 0.5652], ["Rb", "2i", 0.2686, 0.9474, 0.0787], ["Ag", "2i", 0.3329, 0.5168, 0.6646], ["O", "2i", 0.1075, 0.7517, 0.7818], ["O", "2i", 0.2769, 0.2956, 0.8443], ["O", "2i", 0.4249, 0.7095, 0.4614]]}}, "values": {"formation_energy_eV_per_atom": -1.011, "energy_above_hull_meV_per_atom": 0, "cohesive_energy_eV_per_atom": 2.96, "band_gap_eV": 1.65, "gap_is_direct": false, "least_direct_gap_eV": 1.68, "density_g_per_cm3": 4.72, "volume_Å3_per_atom": 20.7, "magnetic_order": "none", "dimensions_of_bonding": 3, "is_polar": false, "nearest_neighbours_Å": {"Ag–O": 1.99, "Rb–O": 2.7}, "neighbours": {"Rb1": "5 O at 2.73 to 3.27 Å and 1 Rb at 3.27 Å [1 more O at 3.67 Å]", "Rb2": "5 O at 2.70 to 3.20 Å [1 more O at 3.77 Å]", "Rb3": "5 O at 2.73 to 3.09 Å [distorted RbO₅ square pyramid]", "Ag": "4 O at 1.99 to 2.06 Å [AgO₄ square, angles 81 to 95°]", "O1": "1 Ag at 2.01 Å and 6 Rb at 2.83 to 3.09 Å", "O2": "1 Ag at 1.99 Å and 5 Rb at 2.73 to 2.81 Å", "O3": "2 Ag at 2.05 and 2.06 Å (99° apart) and 4 Rb at 2.70 to 3.27 Å"}, "shortest_distances_of_other_pairs_Å": {"Ag–Ag": 3.12, "Rb–Ag": 3.36}, "lowest_mixture_of_other_formulas": [{"formula": "Rb2O2", "space_group": "Immm", "share_of_atoms": 0.571, "formation_energy_eV_per_atom": -1.125, "structure_is_from": "the Materials Project"}, {"formula": "RbAgO", "space_group": "I4/mmm", "share_of_atoms": 0.429, "formation_energy_eV_per_atom": -0.857, "structure_is_from": "the Materials Project"}], "energy_above_that_mixture_meV_per_atom": 0}, "notes_on_the_results": {"notes": ["Through its 4 O, Ag shares an edge with 1 Ag. That count leaves out Rb.", "The relaxed crystal is itself among the listed phases, one built by analogy with a form of Rb₃InO₃.", "No moments survive from a start with parallel spins.", "The band gap is indirect, from the zone-boundary point k = (0.5, 0.5, 0) to Γ. The least direct gap lies at the zone-boundary point k = (0, 0.5, 0.5). Here k is in the reciprocal axes of the conventional cell."]}, "run_times": {"relaxation_and_ground_state": ["The learned potential PET-MAD, first guess at the structure, which DFT may not use (14 atoms): 15 s on 4 vCPUs (Intel Xeon).", "r²SCAN single point (14 atoms, 36 k-points, spin-polarised): 27 s on 4 vCPUs (Intel Xeon).", "r²SCAN single point (14 atoms, 150 k-points): 12 s on 16 vCPUs (Intel Xeon).", "r²SCAN relaxation (14 atoms, 36 k-points, 4 steps): 11 s on 16 vCPUs (Intel Xeon).", "r²SCAN single point with band energies, 2 runs (14 atoms, 36 k-points): 8 s (bands at 66 k-points) and 14 s (bands at 155 k-points) on 16 vCPUs (Intel Xeon).", "Together these used 15 vCPU-minutes."]}}